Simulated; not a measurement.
{"formula": "TbB2", "space_group": "P6/mmm", "property": "relaxed structure and ground state", "method": {"name": "PBEsol", "program": "our DFT code", "in_general": "The crystal is relaxed with density functional theory in our DFT code, a plane-wave PAW code, using PBEsol, a GGA functional, with spin. DFT starts from a learned potential's guess (PET-MAD or PET-OMat) where that lies near the starting structure, and from the starting structure too where the guess goes far. A few collinear magnetic orders are tried wherever a moment survives, and the relaxation keeps the starting symmetry unless such an order lowers it. All this is at 0 K, for perfectly ordered crystals, without zero-point energy, spin–orbit coupling, a Hubbard U or long-range dispersion forces.", "caveats": ["Holding 4f in the core can leave false steps in formation energy against La and Lu, which keep it in the valence. We haven't measured them in PBEsol. A frozen 4f shell overstates the lanthanides' contraction. In our r²SCAN tests against measured cells, insulators' volumes were typically 2% too large with Pr or Nd and 1 to 2% too small with Dy to Tm, against 0.5% too large with Y, La or Lu.", "Our PAW files hold the 4f electrons of Tb in the core, as those of a trivalent ion, so its 4f moments and levels are left out unless a method treats that shell by name."]}, "notes": ["Tb is calculated as trivalent, with its 4f electrons held in the core, so their moment and levels are left out. Its PAW file is pslibrary's, regenerated by Quantum ESPRESSO 7.5's atomic code with an added f projector that was set by agreement with VASP.", "Holding 4f in the core can leave false steps in formation energy against La and Lu, which keep it in the valence. We haven't measured them in PBEsol. A frozen 4f shell overstates the lanthanides' contraction. In our r²SCAN tests against measured cells, insulators' volumes were typically 2% too large with Pr or Nd and 1 to 2% too small with Dy to Tm, against 0.5% too large with Y, La or Lu."], "structure": {"cell": {"a": 3.275, "c": 3.866}, "sites": [["Tb", "1a", 0, 0, 0], ["B", "2d", "1/3", "2/3", 0.5]], "relaxed_in": "PBEsol", "starting_structure": "a measured one from the Crystallography Open Database", "before_relaxation": {"space_group": "P6/mmm", "cell": {"a": 3.296, "c": 3.889}, "sites": [["Tb", "1a", 0, 0, 0], ["B", "2d", "1/3", "2/3", 0.5]]}}, "values": {"volume_Å3_per_atom": 11.97, "density_g_per_cm3": 8.35, "formation_energy_eV_per_atom": -0.585, "band_gap_eV": 0.0, "magnetic_order_without_4f_moments": "none"}, "measured": ["Measured at an unlisted temperature: a = 3.296 Å and c = 3.889 Å (High Temperatures-High Pressures 22, 453, 1990; COD 1510844). The relaxed volume is 1.9% smaller."], "notes_on_the_results": {"notes": ["Relaxed TbB₂: space group P6/mmm, 3 atoms in the primitive cell, 11.97 Å³ per atom, 8.35 g/cm³", "Neighbours: Tb has 12 B at 2.70 Å and 6 Tb at 3.28 Å. B has 3 B at 1.89 Å and 6 Tb at 2.70 Å.", "Formation energy: −0.585 eV per atom, from hcp Tb (space group P6_3/mmc) and α-rhombohedral B (space group R-3m).", "Magnetism: no moments. No lower state came from starting with parallel spins. Tb's 4f moment is left out, since its 4f electrons are held in the core.", "Band gap (PBEsol): none, so it is a metal. The density of states at the Fermi level, averaged over about 0.1 eV, is 0.42 per eV per atom."]}, "run_times": {"this_calculation": ["Our DFT code, PBEsol single point, 4 runs (3 atoms): from 1 s (294 k-points, spin-polarised) to 2 s (1,089 k-points, spin-polarised, light settings) on 4 vCPUs (AMD EPYC), summing to 5 s.", "Our DFT code, PBEsol relaxation, 2 runs (3 atoms): 3 s (1,210 k-points, 6 steps) and 9 s (6,800 k-points, 5 steps) on 4 vCPUs (AMD EPYC).", "Our DFT code, PBEsol single point with band energies (3 atoms, 1,440 k-points, bands at 414 k-points): 2 s on 4 vCPUs (AMD EPYC).", "Together these used 76 vCPU-seconds."]}}